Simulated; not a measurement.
{"formula": "BaFe2Se3", "space_group": "Pnma", "property": "cell", "units": {"volume": "Å³ per atom", "a": "Å", "b": "Å", "c": "Å"}, "notes": ["A calculated cell leaves out zero-point and thermal expansion, unless its method names them.", "The starting structure is a measured one from the Crystallography Open Database, with 24 atoms in the primitive cell.", "The ground states with a U are in PBE+U (U = 3.5 eV on Fe).", "Each ground state has the lowest of a few collinear magnetic orders, which needn't be the real crystal's.", "A method without structure_from relaxed the crystal itself. Its time sums all of its runs on this crystal, with any search of magnetic orders. A method with structure_from starts from that ground state, whose runs its time leaves out, and so does one with relaxed_again_from, which then relaxes the crystal by its own method. Runs on elements and free atoms, which many crystals share, are mostly left out too. Machines differ, so like runs' times can differ severalfold. K-points are counted before symmetry."], "notes_on_several_methods": [{"methods": ["LDA", "AM05", "PBEsol", "optB86b-vdW", "optB88-vdW", "rev-vdW-DF2", "rVV10", "vdW-DF-cx", "vdW-DF3-opt2"], "note": "The ground state's runs didn't search the filling of the open d or f shell, so a state of lower energy, perhaps with a gap, may have been missed."}], "calculated": {"the local density approximation": [{"method": "LDA", "program": "our DFT code", "values": {"volume": 20.73}, "magnetic_order": "antiferromagnetic", "vCPU_hours": 64, "longest_run": "Our DFT code, LDA single point, with its SCF unconverged (24 atoms, 72 k-points, spin-polarised, light settings): 17 min on 16 vCPUs (Intel Xeon)", "notes_on_the_results": {"notes": ["Its relaxed structure has space group Cmcm."]}}], "GGAs": [{"method": "AM05", "program": "VASP 6.6.1", "values": {"volume": 22.81, "a": 11.559, "b": 5.306, "c": 8.926}, "magnetic_order": "antiferromagnetic"}, {"method": "BLYP", "program": "our DFT code", "values": {"volume": 27.85}, "magnetic_order": "antiferromagnetic", "vCPU_hours": 13, "longest_run": "Our DFT code, BLYP single point with band energies (48 atoms, 36 k-points, bands at 46 k-points, spin-polarised): 3.8 min on 16 vCPUs (AMD EPYC)"}, {"method": "PBE", "program": "our DFT code", "values": {"volume": 25.16}, "magnetic_order": "antiferromagnetic", "vCPU_hours": 15, "longest_run": "Our DFT code, PBE relaxation (48 atoms, 40 k-points, spin-polarised, 12 steps): 4.9 min on 16 vCPUs (AMD EPYC)"}, {"method": "PBEsol", "program": "our DFT code", "values": {"volume": 22.43, "a": 11.418, "b": 5.302, "c": 8.89}, "magnetic_order": "antiferromagnetic", "vCPU_hours": 10, "longest_run": "Our DFT code, PBEsol single point with band energies (48 atoms, 90 k-points, bands at 101 k-points, spin-polarised): 5.3 min on 16 vCPUs (Intel Xeon)"}, {"method": "revPBE", "program": "our DFT code", "values": {"volume": 26.67}, "magnetic_order": "antiferromagnetic", "vCPU_hours": 14, "longest_run": "Our DFT code, revPBE relaxation (24 atoms, 72 k-points, spin-polarised, 9 steps): 3.9 min on 16 vCPUs (Intel Xeon)"}, {"method": "RPBE", "program": "our DFT code", "values": {"volume": 27.23}, "magnetic_order": "antiferromagnetic", "vCPU_hours": 16, "longest_run": "Our DFT code, RPBE single point (24 atoms, 60 k-points, spin-polarised, light settings): 2.8 min on 16 vCPUs (Intel Xeon)"}], "GGAs with dispersion forces": [{"method": "BEEF-vdW", "program": "VASP 6.6.1", "values": {"volume": 26.08, "a": 12.289, "b": 5.437, "c": 9.37}, "magnetic_order": "antiferromagnetic"}, {"method": "optB86b-vdW", "program": "VASP 6.6.1", "values": {"volume": 23.36, "a": 11.577, "b": 5.354, "c": 9.044}, "magnetic_order": "antiferromagnetic"}, {"method": "optB88-vdW", "program": "VASP 6.6.1", "values": {"volume": 24.02, "a": 11.745, "b": 5.383, "c": 9.12}, "magnetic_order": "antiferromagnetic"}, {"method": "PBE+D3", "program": "our DFT code", "values": {"volume": 23.59}, "magnetic_order": "antiferromagnetic", "vCPU_hours": 13, "longest_run": "Our DFT code, PBE+D3 single point (48 atoms, 32 k-points, spin-polarised, light settings): 4.0 min on 16 vCPUs (Intel Xeon)"}, {"method": "rev-vdW-DF2", "program": "VASP 6.6.1", "values": {"volume": 23.39, "a": 11.587, "b": 5.354, "c": 9.049}, "magnetic_order": "antiferromagnetic"}, {"method": "revPBE+D3", "program": "our DFT code", "values": {"volume": 23.38}, "magnetic_order": "antiferromagnetic", "vCPU_hours": 16, "longest_run": "Our DFT code, revPBE+D3 relaxation (24 atoms, 72 k-points, spin-polarised, 9 steps): 14 min on 16 vCPUs (Intel Xeon)", "notes_on_the_results": {"notes": ["Its relaxed structure has space group Pmn2_1, to within 0.1 Å."]}}, {"method": "rVV10", "program": "VASP 6.6.1", "values": {"volume": 24.54, "a": 11.84, "b": 5.396, "c": 9.218}, "magnetic_order": "antiferromagnetic"}, {"method": "vdW-DF-cx", "program": "VASP 6.6.1", "values": {"volume": 22.77, "a": 11.418, "b": 5.331, "c": 8.978}, "magnetic_order": "antiferromagnetic"}, {"method": "vdW-DF2", "program": "VASP 6.6.1", "values": {"volume": 27.71, "a": 12.54, "b": 5.508, "c": 9.629}, "magnetic_order": "antiferromagnetic"}, {"method": "vdW-DF3-opt2", "program": "VASP 6.6.1", "values": {"volume": 23.13, "a": 11.531, "b": 5.353, "c": 8.992}, "magnetic_order": "antiferromagnetic"}], "meta-GGAs": [{"method": "LAK", "program": "VASP 6.6.1", "values": {"volume": 27.04}, "magnetic_order": "antiferromagnetic"}, {"method": "MS2", "program": "VASP 6.6.1", "values": {"volume": 24.92, "a": 12.078, "b": 5.313, "c": 9.319}, "magnetic_order": "antiferromagnetic"}, {"method": "r²SCAN", "program": "our DFT code", "values": {"volume": 25.43}, "magnetic_order": "antiferromagnetic", "vCPU_hours": 19, "H100_GPU_hours": 0.01, "longest_run": "Our DFT code, r²SCAN single point (24 atoms, 60 k-points, spin-polarised, light settings): 10 min on 4 vCPUs (Intel Xeon Platinum 8375C)"}, {"method": "r²SCAN", "program": "VASP 6.6.1", "values": {"volume": 25.4}, "magnetic_order": "antiferromagnetic"}, {"method": "r²SCAN+D3", "program": "our DFT code", "values": {"volume": 24.79}, "magnetic_order": "antiferromagnetic", "vCPU_hours": 22, "longest_run": "Our DFT code, r²SCAN+D3 single point (24 atoms, 60 k-points, spin-polarised, light settings): 8.8 min on 16 vCPUs (AMD EPYC)"}, {"method": "r²SCAN+D4", "program": "our DFT code", "values": {"volume": 24.98}, "magnetic_order": "antiferromagnetic", "vCPU_hours": 20, "longest_run": "Our DFT code, r²SCAN+D4 single point (24 atoms, 60 k-points, spin-polarised, light settings): 7.3 min on 16 vCPUs (AMD EPYC)"}, {"method": "r²SCAN+rVV10", "program": "our DFT code", "values": {"volume": 24.74}, "magnetic_order": "antiferromagnetic", "vCPU_hours": 19, "H100_GPU_hours": 0.01, "longest_run": "Our DFT code, r²SCAN+rVV10 single point, with its SCF unconverged (24 atoms, 60 k-points, spin-polarised, light settings): 30 min on 4 vCPUs (Intel Xeon 6975P-C)"}], "functionals with a Hubbard U": [{"method": "PBE+U", "program": "our DFT code", "values": {"volume": 27.43}, "magnetic_order": "antiferromagnetic", "vCPU_hours": 117, "longest_run": "Our DFT code, PBE+U relaxation (24 atoms, 16 k-points, spin-polarised, 10 steps): 38 min on 16 vCPUs (AMD EPYC)", "notes_on_the_results": {"notes": ["Its relaxed structure has space group P2_1."]}}], "hybrid functionals": [{"method": "B3LYP", "program": "our DFT code", "values": {"volume": 27.94}, "magnetic_order": "antiferromagnetic", "vCPU_hours": 85, "H100_GPU_hours": 0.012, "longest_run": "Our DFT code, B3LYP single point (48 atoms, 3 k-points, spin-polarised): 74 min on 32 vCPUs (Intel Xeon)"}, {"method": "HSE06+D3", "program": "our DFT code", "values": {"volume": 24.23, "a": 11.933, "b": 5.375, "c": 9.065}, "magnetic_order": "antiferromagnetic", "vCPU_hours": 101, "H100_GPU_hours": 0.0083, "longest_run": "Our DFT code, HSE06+D3 relaxation (24 atoms, 6 k-points, spin-polarised, 11 steps): 2.2 h on 16 vCPUs (AMD EPYC)"}, {"method": "HSEsol", "program": "our DFT code", "values": {"volume": 24.69}, "magnetic_order": "antiferromagnetic", "vCPU_hours": 434, "H100_GPU_hours": 0.012, "longest_run": "Our DFT code, HSEsol relaxation, unfinished (48 atoms, 3 k-points, spin-polarised): 10 h on 32 vCPUs (Intel Xeon)"}, {"method": "r²SCANh", "program": "our DFT code", "values": {"volume": 25.7}, "magnetic_order": "antiferromagnetic", "vCPU_hours": 61, "H100_GPU_hours": 0.012, "longest_run": "Our DFT code, r²SCANh single point (48 atoms, 3 k-points, spin-polarised): 32 min on 32 vCPUs (Intel Xeon)"}]}, "without_a_value": [{"methods": ["SCAN in VASP"], "why": "Our set-up doesn't run it."}, {"methods": ["revTPSS in VASP"], "why": "It gave no result. It was stopped before it finished."}, {"methods": ["OFR2 in VASP"], "why": "Our set-up doesn't run it."}], "notes_on_the_results": {"notes_on_several_methods": [{"methods": ["BLYP", "PBE", "revPBE", "RPBE", "PBE+D3", "LAK", "r²SCAN", "r²SCAN+D3", "r²SCAN+D4", "r²SCAN+rVV10", "B3LYP", "HSE06", "HSEsol", "PBE0", "r²SCANh"], "note": "Its relaxed structure has space group Pmc2_1."}]}}